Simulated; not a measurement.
{"series": "Reduction of M(VI) with 3 × fluoride, at a net charge of 0, to M(V), with a proton for each electron", "what_changes": "the element M", "about": "These values are gathered from the members' own records, and the series may have further members that aren't given here. A pair of members is compared in the methods that have both. The methods disagree on it if two put it in opposite orders, each by more than any stated margin, and it's otherwise too close to tell if one is within that margin. Signs are counted likewise. A percentage is null where the mean size is within the margin. Agreement between methods doesn't show that they're right.", "quantities": [{"quantity": "standard potential against the hydrogen electrode, in V, with 12 outer waters", "methods_and_checks": ["Single points in def2-TZVPD and SMD water, with any CCSD(T) in a local approximation (DLPNO) and near its basis limit, on B3LYP-D4's structures and vibrations of the lowest forms that a learned potential proposed, at 25 °C. Any CCSD(T) has ωB97M-V's outer waters. All methods share their arrangements, which scatter by about 6 kJ/mol a solute, so small differences between members may be chance. Against 76 potentials that were measured, or follow from measured constants, ωB97M-V's values with 12 outer waters were 0.20 V off on average (34% of their mean size), with a mean error of +0.12. The other methods' average misses were: PBE0-D3(BJ) 0.19, r²SCAN-D4 0.31, CCSD(T) 0.08 (on 12). Between like-charged cases that differ only in the ion or the ligand, the 104 changes were off by 35% of their measured mean size, and 96% of the 83 of 0.2 V or more had the right sign. Within one oxidation state, the 46 changes were off by 14% of their measured mean size, and 100% of the 35 of 0.2 V or more had the right sign. The check of ωB97M-V, whose marks were 0.3 V, 50% and 85%, was passed."], "members": [{"member": "Mo", "note": "[MoOF₃(OH)(H₂O)] + H⁺ + e⁻ ⇌ [MoOF₃(H₂O)₂]. Its record lists a doubt.", "ωB97M-V": 1.15, "PBE0-D3(BJ)": 1.02, "r²SCAN-D4": 0.57}, {"member": "W", "note": "[WOF₃(OH)(H₂O)] + H⁺ + e⁻ ⇌ [WOF₃(H₂O)₂].", "ωB97M-V": -0.22, "PBE0-D3(BJ)": -0.44, "r²SCAN-D4": -0.74}], "agreement": {"margin": 0.05, "all methods": {"on_each_member's_sign": {"agree": 2, "disagree": 0}, "on_each_pair's_order": {"agree": 1, "disagree": 0}}, "PBE0-D3(BJ) against ωB97M-V": {"on_each_member's_sign": {"agree": 2, "disagree": 0}, "on_each_pair's_order": {"agree": 1, "disagree": 0}, "mean_difference": -0.175, "mean_absolute_difference_as_percent_of_the_mean_size": 25.5, "mean_absolute_difference_in_changes_between_members_as_percent_of_their_mean_size": 6.6}, "r²SCAN-D4 against ωB97M-V": {"on_each_member's_sign": {"agree": 2, "disagree": 0}, "on_each_pair's_order": {"agree": 1, "disagree": 0}, "mean_difference": -0.55, "mean_absolute_difference_as_percent_of_the_mean_size": 80.3, "mean_absolute_difference_in_changes_between_members_as_percent_of_their_mean_size": 4.4}}}, {"quantity": "standard potential against the hydrogen electrode, in V, with no outer waters", "methods_and_checks": ["Single points in def2-TZVPD and SMD water, with any CCSD(T) in a local approximation (DLPNO) and near its basis limit, on B3LYP-D4's structures and vibrations of the lowest forms that a learned potential proposed, at 25 °C. Each species' form was chosen by ωB97M-V, allowing for outer waters, and so needn't be its lowest without them, or in another method. Against 76 potentials that were measured, or follow from measured constants, ωB97M-V's values with no outer waters were 0.47 V off on average (83% of their mean size), with a mean error of +0.43. The other methods' average misses were: PBE0-D3(BJ) 0.36, r²SCAN-D4 0.27, LC-ωPBE-D3(BJ) 0.44, CCSD(T) 0.29 (on 12). Between like-charged cases that differ only in the ion or the ligand, the 104 changes were off by 29% of their measured mean size, and 99% of the 83 of 0.2 V or more had the right sign. Within one oxidation state, the 46 changes were off by 18% of their measured mean size, and 100% of the 35 of 0.2 V or more had the right sign. The check of ωB97M-V, whose marks were 0.3 V, 50% and 85%, was missed."], "members": [{"member": "Mo", "note": "[MoOF₃(OH)(H₂O)] + H⁺ + e⁻ ⇌ [MoOF₃(H₂O)₂]. Its record lists a doubt.", "ωB97M-V": 0.82, "PBE0-D3(BJ)": 0.64, "r²SCAN-D4": 0.19, "LC-ωPBE-D3(BJ)": 0.89}, {"member": "W", "note": "[WOF₃(OH)(H₂O)] + H⁺ + e⁻ ⇌ [WOF₃(H₂O)₂].", "ωB97M-V": -0.24, "PBE0-D3(BJ)": -0.36, "r²SCAN-D4": -0.7, "LC-ωPBE-D3(BJ)": -0.18}], "agreement": {"margin": 0.05, "all methods": {"on_each_member's_sign": {"agree": 2, "disagree": 0}, "on_each_pair's_order": {"agree": 1, "disagree": 0}}, "PBE0-D3(BJ) against ωB97M-V": {"on_each_member's_sign": {"agree": 2, "disagree": 0}, "on_each_pair's_order": {"agree": 1, "disagree": 0}, "mean_difference": -0.15, "mean_absolute_difference_as_percent_of_the_mean_size": 28.3, "mean_absolute_difference_in_changes_between_members_as_percent_of_their_mean_size": 5.7}, "r²SCAN-D4 against ωB97M-V": {"on_each_member's_sign": {"agree": 2, "disagree": 0}, "on_each_pair's_order": {"agree": 1, "disagree": 0}, "mean_difference": -0.545, "mean_absolute_difference_as_percent_of_the_mean_size": 102.8, "mean_absolute_difference_in_changes_between_members_as_percent_of_their_mean_size": 16.0}, "LC-ωPBE-D3(BJ) against ωB97M-V": {"on_each_member's_sign": {"agree": 2, "disagree": 0}, "on_each_pair's_order": {"agree": 1, "disagree": 0}, "mean_difference": 0.065, "mean_absolute_difference_as_percent_of_the_mean_size": 12.3, "mean_absolute_difference_in_changes_between_members_as_percent_of_their_mean_size": 0.9}}}]}